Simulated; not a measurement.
{"formula": "KSn3Cl7", "space_group": "C2/m", "property": "relaxed structure and formation energy", "method": {"name": "r²SCAN+rVV10", "program": "dft"}, "notes": ["A learned potential took the relaxation's first steps, and DFT finished it. No distortion of lower symmetry was looked for, except any that an order of spins or orbitals brings, so the crystal may be unstable against one.", "The values with spin–orbit coupling rest on a further run, with no atom moved. All the others leave it out.", "The hull is built from a list of measured and predicted phases of these elements, in the same method. Most of those were relaxed by a learned potential and then loosely by DFT, which in a few left the potential's cell as it was.", "A label such as Sn1 counts that element's sites, in the structure's order.", "The formation energy is relative to bcc K, grey Sn and Cl₂ molecules.", "Our list of phases has no other structure of this formula, so none was compared.", "The gap of a halide in r²SCAN+rVV10 is typically 25 to 35% too narrow, by our tests."], "structure": {"cell": {"a": 8.949, "b": 10.468, "c": 6.914, "beta": 108.35}, "sites": [["K", "2a", 0, 0, 0], ["Sn", "2b", 0, 0.5, 0], ["Sn", "4h", 0, 0.2692, 0.5], ["Cl", "2c", 0, 0, 0.5], ["Cl", "4i", 0.3426, 0, 0.2906], ["Cl", "8j", 0.1759, 0.2914, 0.2198]], "relaxed_in": "r²SCAN+rVV10", "before_relaxation": {"source": "a calculated one from the Alexandria database", "space_group": "C2/m", "cell": {"a": 9.416, "b": 10.471, "c": 7.387, "beta": 113}, "sites": [["K", "2a", 0, 0, 0], ["Sn", "2b", 0, 0.5, 0], ["Sn", "4h", 0, 0.2694, 0.5], ["Cl", "2c", 0, 0, 0.5], ["Cl", "4i", 0.3513, 0, 0.2651], ["Cl", "8j", 0.1639, 0.2876, 0.2371]]}}, "values": {"formation_energy_eV_per_atom": -1.352, "energy_above_hull_meV_per_atom": 82, "cohesive_energy_eV_per_atom": 3.22, "band_gap_eV": 2.59, "gap_is_direct": false, "least_direct_gap_eV": 2.92, "density_g_per_cm3": 3.48, "volume_Å3_per_atom": 27.95, "magnetic_order": "none", "formation_energy_with_spin_orbit_eV_per_atom": -1.343, "band_gap_with_spin_orbit_eV": 2.54, "least_direct_gap_with_spin_orbit_eV": 2.87, "dimensions_of_bonding": 3, "is_polar": false, "nearest_neighbours_Å": {"Sn–Cl": 2.79, "K–Cl": 3.09}, "neighbours": {"K": "8 Cl (2 at 3.09, 2 at 3.46 and 4 at 3.55 Å)", "Sn1": "6 Cl (2 at 2.79 and 4 at 2.84 Å) [SnCl₆ octahedron, angles 79 to 101°]", "Sn2": "7 Cl at 2.82 to 3.01 Å [distorted SnCl₇ pentagonal bipyramid]", "Cl1": "2 Sn at 2.82 Å (180° apart) and 2 K at 3.46 Å", "Cl2": "3 Sn (1 at 2.79 and 2 at 2.94 Å) and 1 K at 3.09 Å", "Cl3": "3 Sn (1 at 2.84, 1 at 2.86 and 1 at 3.01 Å) and 1 K at 3.55 Å"}, "lowest_mixture_of_other_formulas": [{"formula": "KSn2Cl5", "space_group": "I4/mcm", "share_of_atoms": 0.727, "formation_energy_eV_per_atom": -1.514, "structure_is_from": "the Materials Project"}, {"formula": "SnCl2", "space_group": "Pnma", "share_of_atoms": 0.273, "formation_energy_eV_per_atom": -1.218, "structure_is_from": "the Materials Project"}], "energy_above_that_mixture_meV_per_atom": 82}, "notes_on_the_results": {"notes": ["Through its 6 Cl, Sn1 shares edges with 4 Sn, and corners with 4 Sn (Sn–Cl–Sn 140°). Through its 7 Cl, Sn2 shares edges with 5 Sn, and corners with 3 Sn. That count leaves out K.", "No moments survive from a start with parallel spins.", "The band gap is indirect, from a point near k = (0, 0.88, 0) to a point near k = (0.01, 0.44, 0.47). The least direct gap lies at a point near k = (0.01, 0.44, 0.47). Here k is in the reciprocal axes of the conventional cell."], "on_the_method": {"known_error": "On compounds with a large volume per atom in our tests, it missed measured formation enthalpies by 0.06 eV per atom and volumes by 1.7% on average. Its competing phases and elements may have used any of our builds. Put on one zero, their energies agreed within 0.13 meV per atom in nine of ten, but about one magnetic run in fifty ended in another state."}}, "run_times": {"relaxation_and_ground_state": ["The learned potential PET-MAD, first guess at the structure, which DFT may not use (11 atoms): 14 s on 4 vCPUs (AMD EPYC).", "r²SCAN+rVV10 single point, 2 runs (11 atoms): 7 s (3×3×3 k-mesh) and 18 s (36 k-points, spin-polarised) on 4 vCPUs (Intel Xeon).", "r²SCAN+rVV10 relaxation, 2 runs (11 atoms): 10 s (144 k-points, 2 steps) and 14 s (36 k-points, 7 steps) on 16 vCPUs (Intel Xeon).", "r²SCAN+rVV10 single point with band energies, 3 runs (11 atoms, 36 k-points): from 7 s (bands at 33 k-points) to 14 s (bands at 73 k-points) on 16 vCPUs (Intel Xeon), summing to 32 s.", "r²SCAN+rVV10+SOC single point with band energies (11 atoms, 3×3×3 k-mesh, bands at 13 k-points): 5 s on 16 vCPUs (AMD EPYC).", "Together these used 19 vCPU-minutes."]}}